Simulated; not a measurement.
{"formula": "CsNpVBr6", "space_group": "P312", "property": "Mössbauer parameters", "of": {"nucleus": "237Np"}, "method": {"name": "r²SCAN", "program": "dft", "known_error": "In our tests its isomer shifts missed 6 measured ones by 6 mm/s on average, of a range of 92."}, "notes": ["The parameters are for atoms at rest. They are calculated with harder PAW data than usual. Velocities are for the γ ray of 59.54 keV. They are calculated without the U, on the structure and in the magnetic order that r²SCAN+U gave. The coupling is eQVzz, for the ground level's tabulated quadrupole moment Q of +3886 mb (Stone, IAEA, INDC(NDS)-0833, 2021).", "The isomer shift is against NpAl₂, from the density at the nucleus by a straight line that is fitted to the measured shifts of 6 sites. So few sites, of which only one is in a metal, make the known error itself unsure. The one of Np(VI) was missed by 16 mm/s when it was left out of the fit. We haven't compared this nucleus's calculated couplings with measured ones.", "Spin–orbit coupling is left out, which can move the gradients at and beside Np. In our tests it moved some heavy elements' by next to nothing, and Bi's in Bi₂Se₃ by over half.", "The gradients are those of the magnetic state, whose order, uneven filling of the orbitals or slight distortion can give a site a gradient or an asymmetry that the structure's symmetry forbids.", "The remaining notes are on the crystal's structure and ground state.", "The ground state's moments on neptunium are the spins alone, without the orbital moments that spin–orbit coupling brings. The real moments on neptunium, and their order, may be quite different, or they may vanish.", "In our tests on five chlorides and bromides, the gap in r²SCAN with a U was up to 1.5 eV too narrow.", "r²SCAN+U can choose the wrong magnetic order, or give one to a crystal that really has none."], "caution": "The crystal's structure or ground state is in some doubt; see the notes after the results.", "values": {"sites": {"Np": {"isomer_shift_mm_per_s": 28, "quadrupole_coupling_mm_per_s": null}}}, "structure": {"cell": {"a": 7.151, "c": 8.306}, "sites": [["Cs", "1a", 0, 0, 0], ["Np", "1d", "1/3", "2/3", 0.5], ["V", "1f", "2/3", "1/3", 0.5], ["Br", "6l", 0.3752, 0.0245, 0.3065]], "relaxed_in": "r²SCAN+U (U = 1 eV on Np and 1 eV on V)", "starting_structure": "a calculated one from the Alexandria database"}, "ground_state": {"method": "r²SCAN+U", "program": "dft", "energy_above_hull_meV_per_atom": 50, "magnetic_order": "ferromagnetic", "kind_of_order_is_decided_in_this_method": false}, "notes_on_the_results": {"notes": ["At Np the calculation gives a quadrupole coupling eQVzz of +3.51 mm/s, from Vzz = +1.79 along c and η = 0, with Vzz in 10²¹ V/m².", "No quadrupole coupling is given as a value, since the f shell may be partly filled, and this calculation can't be relied on for which of its orbitals are filled.", "No hyperfine field is given, since at Np it usually comes mostly from the 5f electrons' orbital moment, which needs spin–orbit coupling.", "The remaining notes are on the crystal's structure and ground state.", "The magnetic order is undecided, since the lowest states are too close to rank with confidence.", "The electrons with a U may settle in several states, and this is the lowest that a search found in this cell."]}, "run_times": {"this_property": ["r²SCAN single point, 2 runs (9 atoms, spin-polarised): 60 s (48 k-points) and 1.7 min (150 k-points) on 4 vCPUs (Intel Xeon).", "r²SCAN single point with electric field gradients (9 atoms, 150 k-points, spin-polarised, 800 eV cutoff): 96 s on 16 vCPUs (Intel Xeon).", "Together these used 36 vCPU-minutes."]}}